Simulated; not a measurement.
{"formula": "Zr5Ru4In", "space_group": "P4/mmm", "property": "Mössbauer parameters", "of": {"nucleus": "99Ru"}, "method": {"name": "r²SCAN", "program": "dft", "known_error": "In our tests its isomer shifts missed 11 measured ones by 0.06 mm/s on average, of a range of 1.9."}, "notes": ["The parameters are for atoms at rest. Velocities are for the γ ray of 89.4 keV. The coupling is eQVzz, for the excited level's tabulated quadrupole moment Q of +231 mb (Stone, IAEA, INDC(NDS)-0833, 2021). A site's number counts its element's sites in the structure's order.", "The isomer shift is against Ru metal, from the density at the nucleus by a straight line that is fitted to the measured shifts of 11 sites. Four of those are complex ions, which we calculated in salts of our own choice. We haven't compared this nucleus's calculated couplings with measured ones.", "Spin–orbit coupling is left out, which can move the gradients at and beside In. In our tests it moved some heavy elements' by next to nothing, and Bi's in Bi₂Se₃ by over half."], "values": {"sites": {"Ru1": {"isomer_shift_mm_per_s": -0.04, "quadrupole_coupling_mm_per_s": 0.09, "Vzz_1e21_V_per_m2": 1.18, "asymmetry": 0, "Vzz_axis": "along c"}, "Ru2": {"isomer_shift_mm_per_s": -0.01, "quadrupole_coupling_mm_per_s": 0.14, "Vzz_1e21_V_per_m2": 1.84, "asymmetry": 0, "Vzz_axis": "along c"}}, "mean_isomer_shift_mm_per_s": -0.02}, "structure": {"cell": {"a": 3.241, "c": 17.431}, "sites": [["Zr", "1a", 0, 0, 0], ["Zr", "2g", 0, 0, 0.188], ["Zr", "2g", 0, 0, 0.3756], ["Ru", "2h", 0.5, 0.5, 0.0934], ["Ru", "2h", 0.5, 0.5, 0.2807], ["In", "1d", 0.5, 0.5, 0.5]], "relaxed_in": "r²SCAN", "starting_structure": "a calculated one from the Alexandria database"}, "ground_state": {"method": "r²SCAN", "program": "dft", "energy_above_hull_meV_per_atom": 37, "magnetic_order": "none"}, "notes_on_the_results": {"notes": ["At Ru1, a coarser mesh of k-points changes the quadrupole coupling by 0.01 mm/s.", "By Löwdin's projections, Ru1's d orbitals hold 7.44 electrons, and dxy + dx²−y² − (dxz + dyz)/2 − dz² is −0.01, with z along the axis of Vzz; Ru2's d orbitals hold 7.40 electrons, and dxy + dx²−y² − (dxz + dyz)/2 − dz² is −0.05, with z along the axis of Vzz. These counts move charge from anions to cations, so they compare only between sites with like neighbours, and to about 0.03 electron. A positive imbalance makes Vzz more positive, but uneven p orbitals, which aren't counted, often outweigh it."]}, "run_times": {"this_property": ["r²SCAN single point with electric field gradients (10 atoms, 2,166 k-points): 16 s on 16 vCPUs (AMD EPYC).", "r²SCAN single point with electric field gradients (10 atoms, 1,024 k-points): 40 s on 4 vCPUs (AMD EPYC).", "r²SCAN single point (10 atoms, 484 k-points): 20 s on 4 vCPUs (AMD EPYC).", "Together these used 8.3 vCPU-minutes."]}}